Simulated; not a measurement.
{"formula": "Nb2Co3Ir3", "space_group": "Pmmm", "property": "relaxed structure and formation energy", "method": {"name": "r²SCAN", "program": "dft", "known_error": "On magnetic metals in our tests, it missed measured formation enthalpies by 0.08 eV per atom and volumes by 2% on average. Its competing phases and elements may have used any of our builds. Put on one zero, their energies agreed within 0.13 meV per atom in nine of ten, but about one magnetic run in fifty ended in another state."}, "notes": ["A learned potential took the relaxation's first steps, and DFT finished it. No distortion of lower symmetry was looked for, except any that an order of spins or orbitals brings, so the crystal may be unstable against one.", "The values with spin–orbit coupling rest on a further run, with no atom moved and the spins started along c. All the others leave it out.", "The hull is built from a list of measured and predicted phases of these elements, in the same method. Most of those were relaxed by a learned potential and then loosely by DFT, which in a few left the potential's cell as it was.", "In our tests the cohesive energies of 22 transition metals missed by 0.4 eV per atom on average, and a compound carries its elements' errors in proportion.", "The states at the Fermi level are averaged over about 0.1 eV.", "A label such as Co1 counts that element's sites, in the structure's order.", "The formation energy is relative to bcc Nb, ferromagnetic fcc Co (lower in r²SCAN than its usual form) and fcc Ir.", "Our list of phases has no other structure of this formula, so none was compared.", "r²SCAN puts the magnetic metals Cr, Fe and Co too low in energy beside many of their compounds, so one that has been made can seem unstable, most of all where that element is among its competing phases. In our tests, the formation energies of CoSb, Co₂P, Zr₂Co, HfCo₂, FeGe, FeSi and Cr₃Si lay about 0.1 to 0.2 eV per atom above measured ones, but those of Pt's alloys with Cr or Fe (CrPt₃, FePt, FePt₃ and Fe₃Pt) lay about as far below.", "r²SCAN can give a metal moments that are too large, or that the real one lacks, and can choose the wrong order."], "caution": "Some of these results are doubtful; see the notes after them.", "values": {"formation_energy_eV_per_atom": -0.35, "energy_above_hull_meV_per_atom": 43, "cohesive_energy_eV_per_atom": 6.4, "band_gap_eV": 0.0, "states_at_fermi_level_per_eV_per_atom": 0.56, "unenhanced_sommerfeld_coefficient_mJ_per_K2_per_mol_of_atoms": 1.32, "density_g_per_cm3": 14.35, "volume_Å3_per_atom": 13.59, "magnetic_order": "antiferromagnetic", "kind_of_order_is_decided_in_this_method": true, "net_moment_μB_per_formula_unit": 0.0, "formation_energy_with_spin_orbit_eV_per_atom": -0.349, "band_gap_with_spin_orbit_eV": 0.0, "states_at_fermi_level_with_spin_orbit_per_eV_per_atom": 0.57, "dimensions_of_bonding": 3, "is_polar": false, "nearest_neighbours_Å": {"Co–Ir": 2.61, "Nb–Co": 2.61}, "neighbours": {"Nb": "6 Co (2 at 2.61, 2 at 2.65 and 2 at 2.74 Å) and 6 Ir (4 at 2.68 and 2 at 2.70 Å) [cuboctahedron]", "Co1": "4 Nb at 2.61 Å, 4 Ir at 2.65 Å and 4 Co at 2.68 Å [cuboctahedron]", "Co2": "4 Ir at 2.61 Å, 4 Nb at 2.65 Å and 4 Co at 2.68 Å [cuboctahedron]", "Co3": "8 Ir (4 at 2.68 and 4 at 2.71 Å) and 4 Nb at 2.74 Å [cuboctahedron]", "Ir1": "4 Co at 2.68 Å, 4 Nb at 2.70 Å and 4 Ir at 2.74 Å [cuboctahedron]", "Ir2": "6 Co (2 at 2.61, 2 at 2.65 and 2 at 2.71 Å), 4 Nb at 2.68 Å and 2 Ir at 2.74 Å [cuboctahedron]"}, "shortest_distances_of_other_pairs_Å": {"Nb–Nb": 3.66}, "lowest_mixture_of_other_formulas": [{"formula": "NbIr", "space_group": "Cmcm", "share_of_atoms": 0.375, "formation_energy_eV_per_atom": -0.59}, {"formula": "Co", "share_of_atoms": 0.375}, {"formula": "NbIr3", "space_group": "P6_3/mmc", "share_of_atoms": 0.25, "formation_energy_eV_per_atom": -0.687, "structure_is_by_analogy": true}], "energy_above_that_mixture_meV_per_atom": 43}, "structure": {"cell": {"a": 3.737, "b": 3.845, "c": 7.565}, "sites": [["Nb", "2q", 0, 0, 0.2416], ["Co", "1b", 0.5, 0, 0], ["Co", "1e", 0, 0.5, 0], ["Co", "1g", 0, 0.5, 0.5], ["Ir", "1d", 0.5, 0, 0.5], ["Ir", "2t", 0.5, 0.5, 0.2412]], "relaxed_in": "r²SCAN", "before_relaxation": {"source": "a calculated one from the Alexandria database", "space_group": "Pmmm", "cell": {"a": 3.795, "b": 3.822, "c": 7.581}, "sites": [["Nb", "2q", 0, 0, 0.2423], ["Co", "1b", 0.5, 0, 0], ["Co", "1e", 0, 0.5, 0], ["Co", "1g", 0, 0.5, 0.5], ["Ir", "1d", 0.5, 0, 0.5], ["Ir", "2t", 0.5, 0.5, 0.2427]]}}, "notes_on_the_results": {"notes": ["The NbIr₃ in the mixture lies 9 meV per atom below a measured form, which is in space group Pm-3m (COD 1538111).", "In its magnetic order, a distortion shifts atoms by up to 0.02 Å, which is averaged out in the structure that is given."]}, "run_times": {"relaxation_and_ground_state": ["The learned potential PET-OMat, first guess at the structure, which DFT may not use (8 atoms): 9 s on 4 vCPUs (Intel Xeon).", "r²SCAN single point, 10 runs (8 atoms): from 13 s (72 k-points, spin-polarised) to 52 s (450 k-points, spin-polarised, light settings) on 4 vCPUs, summing to 4.3 min.", "r²SCAN single point, 14 runs (spin-polarised): from 16 s (8 atoms, 800 k-points) to 60 s (16 atoms, 400 k-points) on 16 vCPUs (AMD EPYC), summing to 7.2 min.", "r²SCAN relaxation, 3 runs (spin-polarised): from 15 s (8 atoms, 392 k-points, 5 steps) to 35 s (16 atoms, 192 k-points, 5 steps) on 16 vCPUs (AMD EPYC), summing to 67 s.", "r²SCAN single point (16 atoms, 224 k-points, spin-polarised, light settings): 50 s on 16 vCPUs (AMD EPYC).", "r²SCAN single point with band energies (16 atoms, 400 k-points, bands at 195 k-points, spin-polarised): 1.8 min on 16 vCPUs (AMD EPYC).", "r²SCAN single point with density of states (16 atoms, 108 k-points, 864-point k-mesh for the density of states, spin-polarised): 57 s on 16 vCPUs (AMD EPYC).", "r²SCAN+SOC single point with density of states (16 atoms, 108 k-points, 864-point k-mesh for the density of states): 3.1 min on 16 vCPUs (AMD EPYC).", "Together these used 4.3 vCPU-hours."]}}